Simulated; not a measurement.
{"material": "amorphous Ti₆₅Pb₁₉Nb₁₆ oxide", "family": "optical oxide films and glasses", "design": {"base": "Ti", "second": "Pb", "second_percent": 19, "third": "Nb", "third_percent": 16, "fourth": null, "fourth_percent": 0}, "nominal_atomic_percent": {"Nb": 5.54, "O": 65.4, "Pb": 6.57, "Ti": 22.49}, "method": "One cell of this glass, which learned potentials quenched from the melt and DFT then relaxed. One cell's values scatter about the glass's. Springs kept the hot anions from pairing. So fast a quench leaves more disorder than a real glass has, and the composition may really crystallise or unmix. VASP then calculated the cells in r²SCAN+rVV10 at one k-point, without spin. A cell counts as relaxed if no force is over 0.15 eV/Å. A learned potential proposes how the ions follow a strain or a field, and directions in which it slides are pinned. That can leave one cell's modulus a fifth too high. The moduli are Voigt's averages, an upper bound. Neighbours are counted within 1.32 times the cation's usual distance to its three nearest anions, and their means are over the cations. The mean bond length averages each kind of bond's median. The formation energy is from the elements' crystals and molecules, whose runs had their own cutoff and k-meshes, with no correction. The electrons' responses are plain r²SCAN's. The spectrum is of independent electrons on a finer mesh, with the empty bands raised by HSE06's shift. Tauc's line is fitted where α is 30,000 to 200,000 per cm, and no gap is given where it ends well below the cells' lowest transitions. The index is at 633 nm, from ε∞ in a finite field, with that spectrum's dispersion.", "check_against_measurements": {"summary": "Against measurements on dense films and bulk glasses of oxides and oxynitrides, this method's mean error, and its root-mean-square error in a change, were: density 1% low and 5% (45 cases); Young's modulus 18% low and 21% (29 cases); index 1% high and 3% (34 cases); dielectric constant κ 3% low and 37% (76 cases); Tauc gap 13% low and 23% (31 cases, and 1 with no value). Over amorphous materials of all sorts, they were 1% high and 2% for 50 bond lengths, and 1% high and 13% for 53 coordination numbers. No formation energy or thermal conductivity was compared.", "properties": {"density": {"bar": "met", "least_change_taken_as_resolved": "12%"}, "Young's modulus": {"bar": "missed, with an error in a change of 21% (23% among films), against a bar of 11% and 64% for predicting no change", "least_change_taken_as_resolved": "26%"}, "refractive index": {"bar": "missed, with an error in a change of 4.1% among films, against a bar of 3.5% and 19% for predicting no change", "least_change_taken_as_resolved": "7%"}, "dielectric constant κ": {"bar": "missed, with an error in a change of 37% (45% among films), against a bar of 15% and 90% for predicting no change", "least_change_taken_as_resolved": "57%"}, "Tauc gap": {"bar": "missed, with an error in a change of 23%, against a bar of 9% and 39% for predicting no change", "least_change_taken_as_resolved": "26%"}, "mean bond length": {"bar": "missed, with an error in a change of 2.7% among films, against a bar of 2% and 22% for predicting no change", "least_change_taken_as_resolved": "4%"}, "mean coordination number": {"bar": "missed, with an error in a change of 13% (15% among films), against a bar of 10% and 69% for predicting no change", "least_change_taken_as_resolved": "17%"}}}, "atoms_in_the_cell": {"Nb": 6, "O": 67, "Pb": 6, "Ti": 23}, "density_g_per_cm3": 5.252, "youngs_modulus_gpa": 101.994, "mean_coordination": 5.8, "mean_bond_length_angstrom": 2.065, "formation_energy_ev_per_atom": -2.994, "bulk_modulus_gpa": 89.76, "shear_modulus_gpa": 38.911, "failures": [], "structure_from_the_learned_potential": {"cubic_cell_side_angstrom": 10.796, "positions_angstrom": {"Nb": [[2.986, 2.037, 10.226], [1.315, 1.916, 6.895], [3.103, 2.165, 3.923], [2.474, 7.392, 2.8], [4.989, 0.805, 8.11], [2.614, 6.651, 7.799]], "O": [[0.082, 3.13, 6.649], [0.617, 7.386, 3.134], [7.73, 4.912, 5.293], [2.862, 6.153, 4.008], [4.863, 1.113, 10.186], [3.831, 8.552, 1.966], [7.596, 7.943, 4.435], [7.275, 2.543, 4.307], [4.796, 2.945, 3.767], [3.352, 0.408, 7.385], [10.176, 6.9, 0.268], [2.903, 2.719, 5.882], [5.736, 9.912, 8.703], [4.174, 2.686, 8.547], [7.372, 4.877, 8.668], [6.778, 5.205, 2.92], [9.098, 1.214, 2.545], [7.252, 10.51, 4.029], [0.376, 10.686, 2.477], [2.855, 0.764, 2.556], [6.197, 1.323, 6.916], [2.437, 9.097, 3.938], [9.577, 4.744, 3.241], [5.07, 8.728, 4.278], [8.007, 5.768, 0.447], [10.055, 2.592, 4.232], [9.759, 3.857, 9.49], [2.133, 6.447, 1.093], [1.099, 8.927, 0.945], [3.939, 2.801, 0.964], [0.407, 0.331, 7.533], [1.348, 2.079, 0.529], [5.533, 6.795, 10.407], [5.437, 6.199, 5.166], [1.607, 2.568, 8.752], [4.408, 5.499, 8.196], [9.088, 6.974, 2.448], [1.009, 5.794, 9.1], [6.653, 7.753, 1.695], [9.153, 8.959, 7.109], [6.754, 9.412, 6.35], [9.837, 6.524, 5.32], [4.466, 0.571, 4.457], [5.56, 10.436, 2.321], [2.69, 7.682, 9.44], [1.283, 1.06, 4.941], [8.802, 3.584, 1.193], [0.538, 4.57, 0.878], [9.913, 9.463, 4.188], [7.239, 2.352, 9.976], [2.247, 3.527, 2.96], [0.127, 8.578, 9.132], [2.425, 4.976, 6.873], [1.188, 7.332, 6.869], [2.667, 4.175, 10.33], [3.856, 7.851, 6.787], [5.427, 3.809, 6.223], [9.142, 0.545, 5.587], [10.434, 0.17, 10.35], [6.578, 1.982, 1.934], [6.076, 4.281, 0.197], [8.365, 10.691, 8.706], [4.29, 5.406, 1.802], [6.501, 7.347, 7.606], [7.934, 8.219, 9.715], [2.536, 0.134, 10.406], [8.986, 9.219, 1.426]], "Pb": [[9.782, 6.714, 7.658], [4.385, 8.93, 10.56], [8.179, 2.581, 6.541], [8.244, 0.424, 0.458], [0.871, 4.991, 4.844], [2.009, 9.473, 6.139]], "Ti": [[1.003, 7.58, 10.482], [6.08, 1.168, 3.61], [3.805, 10.081, 3.147], [6.109, 4.55, 4.601], [10.129, 10.148, 8.629], [5.525, 7.795, 5.921], [8.675, 2.911, 3.011], [6.485, 8.937, 3.173], [0.733, 4.145, 9.843], [1.045, 0.274, 0.733], [8.563, 6.246, 4.162], [5.741, 2.491, 0.435], [7.347, 9.191, 8.155], [8.332, 7.661, 0.6], [10.337, 0.789, 4.055], [6.024, 6.066, 8.841], [8.432, 9.645, 5.423], [9.676, 5.308, 1.478], [2.69, 4.576, 1.314], [10.462, 8.853, 2.521], [3.972, 3.904, 7.163], [8.023, 3.975, 10.167], [5.977, 5.814, 1.328]]}}, "structure_relaxed_by_dft": {"cubic_cell_side_angstrom": 10.79, "positions_angstrom": {"Nb": [[2.964, 2.012, 10.207], [1.326, 1.92, 6.871], [3.097, 2.153, 3.929], [2.492, 7.363, 2.78], [4.981, 0.824, 8.086], [2.65, 6.682, 7.772]], "O": [[0.075, 3.121, 6.612], [0.63, 7.336, 3.142], [7.735, 4.881, 5.305], [2.907, 6.138, 3.998], [4.839, 1.095, 10.169], [3.827, 8.551, 1.931], [7.546, 7.921, 4.481], [7.297, 2.554, 4.3], [4.795, 2.955, 3.791], [3.324, 0.443, 7.387], [10.158, 6.916, 0.303], [2.919, 2.739, 5.882], [5.738, 9.933, 8.673], [4.187, 2.7, 8.559], [7.368, 4.875, 8.689], [6.73, 5.244, 2.945], [9.041, 1.17, 2.591], [7.257, 10.492, 4.035], [0.376, 10.648, 2.492], [2.855, 0.758, 2.541], [6.178, 1.34, 6.874], [2.437, 9.082, 3.895], [9.564, 4.763, 3.263], [5.068, 8.716, 4.26], [8.011, 5.756, 0.471], [10.168, 2.59, 4.141], [9.742, 3.841, 9.5], [2.104, 6.44, 1.072], [1.078, 8.902, 0.957], [3.909, 2.793, 0.94], [0.435, 0.324, 7.523], [1.338, 2.061, 0.543], [5.575, 6.78, 10.388], [5.458, 6.181, 5.192], [1.599, 2.59, 8.741], [4.407, 5.511, 8.199], [9.082, 6.986, 2.474], [0.986, 5.822, 9.111], [6.641, 7.736, 1.695], [9.159, 8.995, 7.11], [6.771, 9.444, 6.336], [9.819, 6.529, 5.338], [4.465, 0.566, 4.438], [5.579, 10.414, 2.316], [2.691, 7.685, 9.439], [1.326, 1.054, 4.947], [8.782, 3.575, 1.226], [0.519, 4.551, 0.878], [9.905, 9.428, 4.186], [7.221, 2.337, 9.973], [2.246, 3.512, 2.956], [0.11, 8.57, 9.136], [2.406, 4.98, 6.899], [1.2, 7.343, 6.855], [2.635, 4.163, 10.317], [3.889, 7.857, 6.784], [5.43, 3.817, 6.239], [9.164, 0.577, 5.561], [10.426, 0.162, 10.361], [6.51, 1.959, 1.946], [6.084, 4.256, 0.247], [8.369, 10.714, 8.705], [4.247, 5.43, 1.757], [6.546, 7.366, 7.588], [7.931, 8.26, 9.726], [2.522, 0.117, 10.398], [8.943, 9.206, 1.465]], "Pb": [[9.785, 6.741, 7.667], [4.409, 8.925, 10.526], [8.165, 2.6, 6.577], [8.216, 0.397, 0.448], [0.868, 5.009, 4.844], [2.012, 9.485, 6.111]], "Ti": [[1.008, 7.566, 10.467], [6.089, 1.151, 3.62], [3.801, 10.06, 3.117], [6.103, 4.516, 4.598], [10.137, 10.161, 8.634], [5.577, 7.796, 5.886], [8.722, 2.904, 3.029], [6.495, 8.924, 3.162], [0.725, 4.162, 9.807], [1.048, 0.259, 0.755], [8.538, 6.233, 4.19], [5.716, 2.472, 0.432], [7.356, 9.219, 8.13], [8.31, 7.659, 0.595], [10.345, 0.766, 4.014], [6.044, 6.081, 8.805], [8.455, 9.668, 5.41], [9.67, 5.328, 1.491], [2.634, 4.557, 1.302], [10.447, 8.782, 2.515], [3.969, 3.924, 7.179], [8.016, 3.957, 10.187], [5.946, 5.806, 1.331]]}}, "run_times": ["melt and quench on the learned potential PET-MAD-S 1.6 (with VASP's single points, to correct its pressure), 6 runs (97 to 104 atoms): 4,307 to 8,234 s each on 4 vCPUs (AMD EPYC, Intel Xeon).", "r²SCAN+rVV10 relaxation in VASP, 6 runs (97 to 104 atoms): 902 to 2,795 s each on 16 vCPUs (AMD EPYC, Intel Xeon).", "r²SCAN response to a field in VASP, 4 runs (97 to 104 atoms): 1,294 to 3,896 s each on 16 vCPUs (AMD EPYC, Intel Xeon).", "r²SCAN+rVV10 force constants in VASP, 4 runs (97 to 104 atoms): 753 to 1,498 s each on 16 vCPUs (AMD EPYC, Intel Xeon).", "r²SCAN+rVV10 elastic constants in VASP, 6 runs (97 to 104 atoms): 1,706 to 5,456 s each on 16 vCPUs (AMD EPYC, Intel Xeon).", "HSE06 levels in VASP, 4 runs (97 to 104 atoms): 238 to 662 s each on 16 vCPUs (AMD EPYC, Intel Xeon).", "r²SCAN optical spectrum in VASP, 4 runs (97 to 104 atoms): 665 to 2,178 s each on 16 vCPUs (AMD EPYC, Intel Xeon).", "r²SCAN response to a field in VASP (again, by damped steps, as the Born charges had missed their sum rule), 3 runs (97 to 104 atoms): 3,001 to 5,416 s each on 16 vCPUs (AMD EPYC, Intel Xeon)."]}